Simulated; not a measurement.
{"material": "amorphous SiO₂/largely crystalline HfO₂ with an oxide layer of 50% Ge and 50% Pm", "family": "dipole layers between amorphous silica and largely crystalline hafnia", "design": {"dopant": "Pm", "codopant": "Ge", "share": 50}, "added_cations_1e14_per_cm2": {"Ge": 3.63, "Pm": 3.63}, "method": "Learned potentials made this structure. NEP89 quenched the two films, and PET-MAD relaxed them, and then, with every mass set to 25 u, melted the middle of the stack at 5000 K, held it at 3200 K for 4.5 ps, cooled it to 1400 K in 9 ps and then to 100 K, and relaxed it. r²SCAN in our DFT code at 500 eV (PAW, Γ point, dipole correction) then relaxed it for up to 12 steps, towards 0.12 eV/Å. Atoms tagged 0 stayed where the potentials put them, and those tagged 2 moved as one body. The undoped stacks' and crystalline oxides' values were calculated beforehand in our DFT code, with the same PAW files. A threshold shift is the vacuum step of a blank, which is the same stack with a layer of HfO₂, less this stack's. The learned potential is poor for open 4f shells, so it melted La in place of Pm, and only the DFT relaxation tells the two apart. There Pm is trivalent, with its 4f electrons held in the core, so their levels are left out of the gap.", "check_against_measurements": "This method missed its check: for six elements, differences between mean shifts were 0.32 V off, where 0.25 was allowed and predicting no change gives 0.44. That supports a large change's direction, and not its size. The other quantities are unchecked. No measured shift was compared for Ge. No measured shift was compared for Pm.", "limits": "There is no silicon channel, gate metal or fixed charge, and the layer was put at the interface by hand. The potentials have no explicit long-range electrostatics. PET-MAD's energies favour large dipoles more than r²SCAN's do, so it probably exaggerates differences between layers. The slab's free faces can set its gap. The melt's height is fixed by an assumed volume for each oxide, which the added thickness mostly repeats.", "note": "This is one small glass. Its step scatters from glass to glass by 0.6 to 1.2 V, depending on the layer, so only the mean of many is a prediction. A state's shares are as our DFT code divides it among the atoms, and another division would give other shares.", "caution": "Some of these results are doubtful; see the notes after them.", "zero_of_the_shifts": "The blank only adds HfO₂ to HfO₂, which should shift nothing, yet its vacuum step lies 0.26 ± 0.05 V from that of the stack with no layer, for an unknown cause. So the zero of these shifts is unsure by about that much, and those from the blank were mostly more negative than the measured ones. This layer's mean shift is negative from the blank and positive from the stack with no layer, so the calculation doesn't show which way it moves a threshold.", "threshold_shift_of_all_cells_V": {"mean": -0.233, "standard_error": 0.072, "cells": 126, "mean_from_the_stack_with_no_layer": 0.036}, "r2SCAN": {"vacuum_step_hafnia_less_silica_eV": -1.163, "slab_gap_eV": 3.843, "highest_filled_state_shares": {"O": 0.96, "Si": 0.0, "Hf": 0.04, "Pm": 0.0, "Ge": 0.0}, "lowest_empty_state_shares": {"O": 0.6, "Si": 0.04, "Hf": 0.04, "Pm": 0.05, "Ge": 0.27}, "threshold_shift_V": -0.532, "largest_force_left_eV_per_angstrom": 0.364, "dopants": {"Ge": {"effective_coordination_number": 3.89, "oxygen_bond_angstrom": 1.75, "share_of_its_oxygens_on_Si": 0.36, "share_of_its_oxygens_on_Hf": 0.36}, "Pm": {"effective_coordination_number": 5.61, "oxygen_bond_angstrom": 2.364, "share_of_its_oxygens_on_Si": 0.24, "share_of_its_oxygens_on_Hf": 0.57}}, "Si_O_Si_bridges": 43, "oxygens_on_one_Si": 10, "O_O_bonds": 0}, "structure_from_the_learned_potentials": {"cell_angstrom": [10.5, 10.5, 29.0], "elements": "O O O O O Si Si O O O O O O O Si O O Si O O O Si Si Si Si O O Si O O O Si O Si O O O O O O O Si O O O Si O Si O O Si Si O O Si O Si O O Si Si O O O Si O Si O O Si O Si O O O O Hf Hf O Hf Hf O O O O O O O O Hf O O Hf Hf O Hf O Hf Hf O O O Hf O Hf Hf O Hf O Hf O O O O Hf O Hf Hf O Hf O Hf O Hf O O O O O O O O O O O O O O O Hf Hf Hf O O Pm Ge O Ge O O O O O Ge O O Pm O Ge Pm O O O O Pm O", "tags": "0001000011000001111000010111010011111001001001101011111011010011100111102112122122111112222121222111112112221121221212221112111222121122212121121111111111111111111111", "positions_angstrom": [[8.595, 2.858, 5.076], [7.49, 2.323, 7.386], [4.572, 2.184, 7.67], [3.412, 8.062, 12.988], [8.938, 7.068, 8.327], [7.246, 3.088, 5.977], [4.482, 1.883, 6.081], [7.182, 4.684, 6.26], [7.868, 3.099, 11.405], [5.128, 0.041, 9.164], [0.291, 10.341, 7.74], [3.583, 8.041, 5.624], [9.866, 8.601, 6.034], [5.073, 6.066, 6.188], [10.054, 2.414, 5.678], [10.082, 4.532, 11.347], [1.777, 5.462, 12.396], [4.476, 1.558, 9.135], [3.524, 4.776, 9.686], [5.875, 2.416, 5.397], [7.478, 7.368, 6.226], [3.532, 6.531, 6.228], [8.811, 2.454, 8.308], [4.013, 9.235, 12.019], [6.568, 6.095, 6.763], [8.8, 3.824, 9.126], [2.957, 0.95, 9.427], [4.132, 3.87, 10.868], [2.935, 6.519, 7.749], [5.077, 4.706, 11.926], [10.207, 0.818, 5.34], [3.209, 9.513, 6.212], [6.417, 4.082, 14.498], [9.739, 9.847, 11.746], [0.476, 9.603, 12.729], [1.054, 2.493, 16.241], [8.996, 1.163, 9.219], [2.65, 5.409, 5.414], [6.499, 6.269, 8.384], [4.968, 2.644, 10.224], [4.184, 0.282, 5.836], [2.167, 3.931, 5.955], [1.174, 5.777, 9.686], [8.343, 9.506, 7.853], [10.048, 2.59, 7.288], [7.656, 6.851, 9.377], [2.922, 3.212, 11.781], [9.527, 10.202, 8.75], [7.908, 5.751, 10.551], [0.786, 3.398, 5.252], [3.927, 7.637, 14.495], [2.305, 4.068, 13.009], [9.959, 9.528, 10.157], [3.425, 8.94, 10.5], [0.613, 5.804, 11.229], [2.064, 4.099, 7.59], [3.578, 9.921, 9.234], [3.554, 0.159, 12.564], [1.741, 9.798, 5.616], [8.647, 4.307, 10.644], [8.673, 8.107, 7.058], [3.147, 9.31, 7.814], [0.019, 7.139, 11.806], [5.626, 8.989, 12.034], [7.019, 9.295, 11.303], [3.262, 2.797, 5.551], [2.335, 5.307, 8.66], [7.175, 8.246, 10.062], [7.081, 0.425, 11.02], [7.92, 1.539, 11.867], [8.362, 9.085, 12.228], [0.245, 10.005, 6.15], [3.924, 2.673, 23.857], [5.002, 2.905, 20.269], [4.239, 10.48, 17.837], [1.482, 2.672, 23.918], [10.164, 9.842, 17.94], [2.632, 4.422, 23.492], [9.132, 7.921, 21.904], [2.82, 9.28, 16.979], [0.043, 6.171, 22.394], [9.173, 9.676, 23.854], [5.276, 6.058, 20.35], [1.751, 9.566, 15.277], [8.95, 7.616, 17.612], [5.203, 9.706, 20.256], [8.763, 7.216, 14.93], [9.172, 2.676, 23.856], [6.731, 2.674, 23.911], [2.631, 0.921, 23.491], [6.412, 0.924, 22.093], [3.874, 7.643, 17.779], [7.878, 4.423, 23.485], [3.12, 4.169, 19.888], [1.482, 9.67, 23.916], [0.045, 2.673, 22.388], [9.134, 0.93, 21.9], [0.889, 2.293, 18.335], [4.34, 0.99, 19.665], [9.639, 9.725, 15.985], [2.73, 9.101, 19.787], [1.438, 0.282, 17.844], [2.631, 7.92, 23.494], [1.527, 4.282, 18.573], [8.35, 7.836, 19.605], [5.293, 6.174, 22.384], [6.408, 4.424, 22.094], [7.878, 7.922, 23.486], [6.811, 4.036, 17.529], [7.825, 2.239, 18.047], [3.884, 0.924, 21.906], [10.337, 6.28, 20.234], [6.732, 6.174, 23.909], [3.925, 9.676, 23.863], [4.378, 7.798, 19.724], [3.883, 7.928, 21.907], [1.323, 7.77, 19.709], [7.881, 0.924, 23.483], [1.16, 0.922, 22.102], [0.047, 9.671, 22.387], [10.228, 9.047, 19.905], [9.485, 4.423, 19.793], [2.678, 2.151, 19.417], [5.294, 2.673, 22.385], [9.003, 3.56, 14.836], [9.49, 3.793, 17.849], [0.085, 2.801, 20.247], [1.158, 4.424, 22.106], [1.484, 6.171, 23.924], [3.927, 6.174, 23.86], [6.371, 7.934, 18.94], [6.732, 9.674, 23.912], [1.188, 8.052, 17.713], [2.694, 6.288, 19.85], [9.129, 4.429, 21.901], [3.88, 4.427, 21.904], [9.173, 6.173, 23.865], [9.602, 1.262, 18.171], [1.16, 7.918, 22.105], [6.229, 9.705, 17.985], [5.293, 9.674, 22.388], [6.206, 4.509, 19.379], [4.293, 4.573, 18.388], [6.409, 7.924, 22.095], [2.614, 5.731, 17.072], [7.46, 2.638, 14.694], [5.142, 6.496, 14.325], [5.086, 4.874, 13.681], [4.247, 8.862, 15.456], [6.232, 1.178, 18.696], [7.759, 3.246, 19.844], [7.338, 1.746, 16.133], [0.382, 5.308, 15.66], [8.419, 8.51, 16.017], [9.452, 0.976, 11.963], [8.118, 9.73, 18.726], [0.576, 7.59, 14.036], [7.271, 1.569, 13.361], [0.249, 3.637, 15.236], [8.379, 5.444, 16.544], [7.893, 5.815, 19.355], [3.485, 4.221, 14.149], [1.098, 3.217, 13.693], [2.62, 6.846, 15.067], [1.801, 0.668, 13.817], [6.828, 9.105, 16.205]]}, "structure_after_r2SCAN": {"cell_angstrom": [10.5, 10.5, 29.0], "elements": "O O O O O Si Si O O O O O O O Si O O Si O O O Si Si Si Si O O Si O O O Si O Si O O O O O O O Si O O O Si O Si O O Si Si O O Si O Si O O Si Si O O O Si O Si O O Si O Si O O O O Hf Hf O Hf Hf O O O O O O O O Hf O O Hf Hf O Hf O Hf Hf O O O Hf O Hf Hf O Hf O Hf O O O O Hf O Hf Hf O Hf O Hf O Hf O O O O O O O O O O O O O O O Hf Hf Hf O O Pm Ge O Ge O O O O O Ge O O Pm O Ge Pm O O O O Pm O", "tags": "0001000011000001111000010111010011111001001001101011111011010011100111102112122122111112222121222111112112221121221212221112111222121122212121121111111111111111111111", "positions_angstrom": [[8.595, 2.858, 5.076], [7.49, 2.323, 7.386], [4.572, 2.184, 7.67], [3.456, 7.922, 12.974], [8.938, 7.068, 8.327], [7.246, 3.088, 5.977], [4.482, 1.883, 6.081], [7.182, 4.684, 6.26], [7.824, 3.024, 11.275], [5.097, 0.013, 9.14], [0.291, 10.341, 7.74], [3.583, 8.041, 5.624], [9.866, 8.601, 6.034], [5.073, 6.066, 6.188], [10.054, 2.414, 5.678], [10.042, 4.45, 11.317], [1.697, 5.302, 12.388], [4.466, 1.532, 9.12], [3.536, 4.775, 9.659], [5.875, 2.416, 5.397], [7.478, 7.368, 6.226], [3.532, 6.531, 6.228], [8.811, 2.454, 8.308], [3.96, 9.175, 12.057], [6.568, 6.095, 6.763], [8.796, 3.852, 9.07], [2.942, 0.943, 9.426], [4.105, 3.828, 10.823], [2.935, 6.519, 7.749], [4.995, 4.653, 11.926], [10.207, 0.818, 5.34], [3.209, 9.513, 6.212], [6.296, 3.877, 14.415], [9.64, 9.789, 11.736], [0.361, 9.494, 12.71], [0.667, 1.868, 15.873], [9.034, 1.178, 9.224], [2.65, 5.409, 5.414], [6.499, 6.269, 8.384], [4.982, 2.621, 10.193], [4.184, 0.282, 5.836], [2.167, 3.931, 5.955], [1.153, 5.721, 9.677], [8.343, 9.506, 7.853], [10.048, 2.59, 7.288], [7.661, 6.815, 9.371], [2.883, 3.115, 11.656], [9.527, 10.202, 8.75], [7.899, 5.72, 10.544], [0.786, 3.398, 5.252], [3.757, 7.413, 14.493], [2.192, 3.862, 12.907], [9.918, 9.505, 10.151], [3.375, 8.943, 10.521], [0.578, 5.717, 11.214], [2.064, 4.099, 7.59], [3.551, 9.907, 9.248], [3.448, 0.048, 12.679], [1.741, 9.798, 5.616], [8.616, 4.269, 10.602], [8.673, 8.107, 7.058], [3.147, 9.31, 7.814], [-0.009, 7.061, 11.763], [5.579, 9.023, 12.006], [6.96, 9.235, 11.238], [3.262, 2.797, 5.551], [2.335, 5.307, 8.66], [7.112, 8.177, 10.031], [7.112, 0.303, 10.768], [7.815, 1.453, 11.674], [8.272, 9.014, 12.203], [0.245, 10.005, 6.15], [3.402, 2.124, 23.52], [4.564, 2.394, 19.9], [3.686, 9.987, 17.57], [0.961, 2.123, 23.58], [9.61, 9.307, 17.509], [2.11, 3.872, 23.155], [8.61, 7.372, 21.566], [2.272, 8.739, 16.861], [-0.478, 5.622, 22.056], [8.651, 9.127, 23.516], [4.813, 5.56, 19.98], [1.555, 9.234, 15.096], [8.351, 7.002, 17.123], [4.653, 9.156, 19.991], [8.566, 6.523, 14.492], [8.65, 2.127, 23.518], [6.209, 2.124, 23.573], [2.109, 0.372, 23.154], [5.89, 0.375, 21.755], [3.347, 7.062, 17.488], [7.356, 3.874, 23.147], [2.686, 3.615, 19.501], [0.961, 9.121, 23.579], [-0.476, 2.124, 22.05], [8.613, 0.381, 21.562], [0.444, 1.739, 18.033], [3.95, 0.455, 19.334], [9.415, 8.967, 15.506], [2.15, 8.496, 19.362], [0.903, -0.295, 17.61], [2.109, 7.371, 23.156], [1.162, 3.681, 18.145], [7.664, 7.387, 19.034], [4.772, 5.625, 22.046], [5.886, 3.875, 21.756], [7.357, 7.373, 23.148], [6.423, 3.5, 17.154], [7.342, 1.663, 17.713], [3.362, 0.375, 21.568], [9.916, 5.625, 19.93], [6.21, 5.625, 23.572], [3.403, 9.127, 23.526], [3.868, 7.295, 19.389], [3.361, 7.378, 21.569], [0.744, 7.137, 19.348], [7.359, 0.375, 23.146], [0.638, 0.373, 21.764], [-0.475, 9.122, 22.049], [9.561, 8.388, 19.377], [8.966, 3.872, 19.465], [2.243, 1.582, 19.097], [4.772, 2.124, 22.047], [8.772, 3.105, 14.548], [9.101, 3.267, 17.522], [-0.392, 2.274, 19.893], [0.636, 3.875, 21.769], [0.963, 5.622, 23.586], [3.405, 5.625, 23.522], [5.746, 7.55, 18.346], [6.21, 9.125, 23.574], [0.65, 7.397, 17.348], [2.188, 5.717, 19.449], [8.607, 3.88, 21.563], [3.359, 3.878, 21.566], [8.651, 5.624, 23.527], [9.131, 0.73, 17.796], [0.638, 7.369, 21.767], [5.612, 9.183, 17.125], [4.771, 9.125, 22.05], [5.74, 4.011, 18.962], [3.859, 4.056, 17.995], [5.888, 7.375, 21.757], [2.187, 5.258, 16.793], [7.164, 2.298, 14.443], [4.958, 6.256, 14.42], [4.926, 4.688, 13.675], [4.113, 8.56, 15.574], [5.735, 0.572, 18.19], [7.247, 2.709, 19.48], [6.985, 1.24, 15.756], [0.154, 4.817, 15.489], [8.067, 7.856, 15.456], [9.327, 0.909, 11.988], [7.544, 9.209, 17.984], [0.351, 7.473, 13.978], [6.874, 1.428, 13.002], [0.001, 3.185, 14.972], [8.087, 4.861, 16.21], [7.413, 5.333, 18.936], [3.324, 4.002, 14.107], [1.006, 2.904, 13.483], [2.369, 6.687, 14.946], [1.617, 0.458, 13.805], [6.574, 8.64, 15.458]]}, "notes_on_the_results": {"known_limit": "Where our DFT code holds a lanthanide's 4f shell in the core, it uses pslibrary's PAW files with an added f projector. That projector was set by agreement with VASP, so a repeat in VASP isn't wholly independent. "}, "run_times": ["melt and quench of 2 cells with the learned potential PET-MAD, 64 runs (166 atoms): 2,229 to 7,440 s each on 4 vCPUs (AMD EPYC, Intel Xeon).", "r²SCAN relaxation in our DFT code, 127 runs (166 atoms): 146 to 2,264 s each on 16 vCPUs (AMD EPYC, Intel Xeon).", "HSE06 single point in our DFT code, 4 runs (166 atoms): 524 to 1,050 s each on 16 vCPUs (AMD EPYC, Intel Xeon)."]}